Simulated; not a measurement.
{"formula": "Cu2ZnSiSe4", "space_group": "I-42m", "property": "piezoelectric response", "method": {"name": "r²SCAN, from the Berry phases and stresses of strained cells, the Born charges and the vibrations at Γ, at 0 K", "program": "dft", "known_error": "In our tests of r²SCAN on three crystals like wurtzite, d₃₃ was 2 to 20% from the measured one, and a soft crystal's coefficients, or those whose electrons' and atoms' parts largely cancel, can be much further off."}, "notes": ["The coefficients are the independent ones of one domain, in Voigt's notation, with x along a and y in the plane of a and b. e is for a held strain, and d for a free crystal. Both change sign in the inverted crystal.", "The remaining notes are on the crystal's structure and ground state.", "r²SCAN puts Cu's and Ag's filled d levels too high, so such a compound's gap is typically 0.6 to 1.1 eV too narrow, and can close."], "caution": "Some of these results are doubtful; see the notes after them.", "structure": {"cell": {"a": 5.521, "c": 11.083}, "sites": [["Cu", "4d", 0, 0.5, 0.25], ["Zn", "2a", 0, 0, 0], ["Si", "2b", 0, 0, 0.5], ["Se", "8i", 0.2367, 0.2367, 0.3748]], "relaxed_in": "r²SCAN", "starting_structure": "a calculated one from the Materials Project"}, "values": {"largest_longitudinal_e_C_per_m2": 0.0, "largest_longitudinal_d_pC_per_N": 0.1, "largest_shear_d_pC_per_N": 0.3, "size_of_hydrostatic_d_pC_per_N": 0.0, "largest_longitudinal_g_mV_m_per_N": 0.5, "largest_thickness_coupling_k2_percent": 0.0, "largest_shear_thickness_coupling_k2_percent": 0.0, "largest_clamped_film_e31f_C_per_m2": 0.02, "largest_harvesting_figure_GPa": 0.0, "e_C_per_m2": {"e14": -0.01, "e36": 0.01}, "d_pC_per_N": {"d14": -0.3, "d36": 0.3}, "elastic_constants_GPa": {"C11": 98.9, "C12": 59.0, "C13": 58.9, "C33": 97.7, "C44": 43.0, "C66": 42.3}}, "ground_state": {"method": "r²SCAN", "program": "dft", "energy_above_hull_meV_per_atom": 6, "magnetic_order": "none"}, "notes_on_the_results": {"notes": ["The longitudinal e is largest in size along (x, y, z) = (0.58, 0.58, 0.58), at 0.00 C/m². Of that, +0.73 comes from the electrons with the atoms held, and −0.73 from the atoms' shifts.", "A plate's most nearly longitudinal thickness vibration has a coupling k² of under 0.1%, however the plate is cut. A shear thickness vibration's k² is under 0.1% in any cut.", "In a film that its substrate holds in the plane, the transverse coefficient e₃₁,f, which is the charge on its faces for a stretch in the plane, is up to 0.02 C/m² in size, with the film's normal along (x, y, z) = (0.38, 0.38, 0.85). The harvesting figure e₃₁,f²/ε is under 0.1 GPa.", "In size, the largest longitudinal d is 0.1 pC/N, along (x, y, z) = (0.58, 0.58, 0.58). The largest voltage coefficient g of a plate with electrodes on its faces, which is d over the free crystal's permittivity, both along its normal, is 0.5 mV m/N, along (x, y, z) = (0.57, 0.57, 0.59). The largest shear coefficient of any cut is 0.3 pC/N in size, with the field along c, and the shear in the plane normal to the field. The crystal isn't polar, so an equal pressure on all sides gives no polarisation.", "No total e here reaches 0.1 C/m², and two programs' values can differ by 0.02 C/m², so e and the figures that follow from it are rough.", "The remaining notes are on the crystal's structure and ground state.", "Another structure of this formula, one from the Materials Project in space group I-4, lies 6 meV per atom below the crystal."]}, "run_times": {"this_property": ["r²SCAN DFPT Γ-point phonons, permittivity and Born charges with their ground state (8 atoms, 245 k-points, 980-point k-mesh for the density and further k-points of its own for the field's response): 69 s on 16 vCPUs (AMD EPYC).", "r²SCAN single point with Berry-phase polarisation, 3 runs (8 atoms, 8×8×8 k-mesh): 31 to 40 s each on 4 vCPUs (AMD EPYC), summing to 1.9 min.", "r²SCAN single point with Berry-phase polarisation, 2 runs (8 atoms, 8×8×8 k-mesh): 17 to 23 s each on 16 vCPUs (AMD EPYC).", "Together these used 36 vCPU-minutes."]}}